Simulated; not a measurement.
{"formula": "YAg2", "space_group": "I4/mmm", "property": "surface energy and work function", "of": {"face": "(0 0 1)", "termination": "Ag, with Y at 1.58 Å beneath it as cut"}, "method": {"name": "r²SCAN on a slab", "program": "dft", "known_error": "In our r²SCAN tests, work functions were 0.2 eV too low on average and up to 0.7 (37 faces of 16 crystals), and five elements' mean surface energies within 21% of measurement; compounds' are untested."}, "notes": ["The surface stress is rough: in our test on one face of a metal, it went from 0.8 to 1.9 N/m with the mesh and the thickness.", "The cut breaks 29.0 Ag–Ag (3.01 Å) and 14.5 Y–Ag (3.04 Å) bonds per nm², for the two new faces together.", "The slab is bare and stoichiometric. A learned potential (PET-OMat) chose its cut and starting positions, from which r²SCAN relaxed it. A reconstruction may have been missed, and no other thickness was tried."], "caution": "The crystal's structure or ground state is in some doubt; see the notes after the results.", "structure": {"cell": {"a": 3.715, "c": 9.226}, "sites": [["Y", "2a", 0, 0, 0], ["Ag", "4e", 0, 0, 0.3291]], "relaxed_in": "r²SCAN", "starting_structure": "a calculated one from the Materials Project", "slab": {"atoms": 9, "thickness_A": 13.8, "surface_cell": {"a": 3.72, "b": 3.72, "gamma": 90.0}}}, "values": {"surface_energy_J_per_m2": 1.33, "work_function_eV": 4.35, "tensile_surface_stress_averaged_over_directions_N_per_m": 1.2, "outer_atoms_move_out_from_slab_middle_A": {"Ag": 0.03}}, "ground_state": {"method": "r²SCAN", "program": "dft", "energy_above_hull_meV_per_atom": 0, "magnetic_order": "none"}, "notes_on_the_results": {"notes": ["The remaining notes are on the crystal's structure and ground state.", "Learned potentials relaxed some other structures of this formula and put them higher, and DFT didn't calculate them, so one may still be lower."]}, "run_times": {"this_property": ["The learned potential PET-OMat, first guess at the structure, which DFT may not use (3 atoms): 7 s on 4 vCPUs (AMD EPYC).", "The learned potential PET-OMat, screening and relaxations of candidate slabs, 3 runs (at most 112 atoms): from 17 s (1 face) to 56 s (12 faces) on 16 vCPUs, summing to 99 s.", "r²SCAN relaxation in a fixed cell, 2 runs (cell with vacuum, 4 steps): 34 s (9 atoms, 100 k-points) and 63 s (18 atoms, 49 k-points) on 4 vCPUs (AMD EPYC).", "r²SCAN relaxation in a fixed cell, 3 runs (cell with vacuum, 4 steps): from 19 s (15 atoms, 100 k-points) to 1.8 min (30 atoms, 40 k-points) on 16 vCPUs (AMD EPYC), summing to 2.6 min.", "r²SCAN single point, 4 runs (cell with vacuum): from 22 s (18 atoms, 121 k-points) to 1.9 min (30 atoms, 90 k-points) on 16 vCPUs, summing to 3.4 min.", "r²SCAN single point, 5 runs: from 6 s (3 atoms, 15×15×15 k-mesh) to 54 s (6 atoms, 1,710 k-points) on 4 vCPUs (AMD EPYC), summing to 2.2 min.", "Together these used 2.3 vCPU-hours.", "These runs were for 5 cuts of its faces together."]}}